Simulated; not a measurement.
{"formula": "C6H18MnN4Se3Sn", "space_group": "P-1", "property": "Mössbauer parameters", "of": {"nucleus": "119Sn"}, "method": {"name": "r²SCAN+rVV10", "program": "dft", "known_error": "In our tests its isomer shifts missed 27 measured ones by 0.12 mm/s on average, and its splittings were typically a quarter off, and too large for tin(II)."}, "notes": ["The parameters are for atoms at rest. Velocities are for the γ ray of 23.87 keV. The splitting has the sign of eQVzz, for the excited level's tabulated quadrupole moment Q of −132 mb (Stone, IAEA, INDC(NDS)-0833, 2021).", "The hyperfine field rests on the calculated magnetic order, leaves out its orbital and dipolar parts, and isn't given as a value. At Sb in Pd₂MnSb it was 15% too large (Phys. Rev. C 13, OSTI 7362589).", "The isomer shift is against CaSnO₃ or SnO₂, from the density at the nucleus by a straight line that is fitted to the measured shifts of 27 sites. How well it ranks similar crystals hasn't been tested.", "Spin–orbit coupling is left out, which can move the gradients at and beside Sn. In our tests it moved some heavy elements' by next to nothing, and Bi's in Bi₂Se₃ by over half.", "The gradients are those of the magnetic state, whose order, uneven filling of the orbitals or slight distortion can give a site a gradient or an asymmetry that the structure's symmetry forbids.", "Where the asymmetry is near 1, the signs and Vzz's axis say little.", "The remaining notes are on the crystal's structure and ground state.", "Without a U, the gap in r²SCAN+rVV10 of a compound with moments on an open d shell can be several times too narrow.", "r²SCAN+rVV10 can choose the wrong magnetic order, or give one to a crystal that really has none."], "values": {"sites": {"Sn": {"isomer_shift_mm_per_s": 1.55, "quadrupole_splitting_mm_per_s": 1.04, "Vzz_1e21_V_per_m2": -11.0, "asymmetry": 0.96, "Vzz_axis": "at 22° to its shortest bond (to Se)", "contact_hyperfine_field_T": null}}}, "structure": {"cell": {"a": 7.692, "b": 8.119, "c": 12.379, "alpha": 96.93, "beta": 105.54, "gamma": 107.49}, "sites": [["N", "2i", 0.0369, 0.1814, 0.2324], ["N", "2i", 0.2268, 0.8294, 0.643], ["N", "2i", 0.3333, 0.642, 0.8125], ["N", "2i", 0.3437, 0.1568, 0.795], ["H", "2i", 0.0206, 0.2481, 0.5054], ["H", "2i", 0.0249, 0.9518, 0.5899], ["H", "2i", 0.0665, 0.0666, 0.2277], ["H", "2i", 0.108, 0.2539, 0.1854], ["H", "2i", 0.1116, 0.4125, 0.3546], ["H", "2i", 0.1196, 0.554, 0.5923], ["H", "2i", 0.2107, 0.5339, 0.7957], ["H", "2i", 0.2531, 0.2815, 0.3984], ["H", "2i", 0.2302, 0.1989, 0.7941], ["H", "2i", 0.2557, 0.1908, 0.6264], ["H", "2i", 0.3013, 0.6569, 0.5349], ["H", "2i", 0.3519, 0.9724, 0.5333], ["H", "2i", 0.418, 0.5064, 0.6876], ["H", "2i", 0.4316, 0.6296, 0.8818], ["H", "2i", 0.4606, 0.2462, 0.8577], ["H", "2i", 0.4572, 0.2632, 0.2644], ["H", "2i", 0.5075, 0.2575, 0.6877], ["H", "2i", 0.5133, 0.9691, 0.6645], ["Mn", "2i", 0.2844, 0.896, 0.8439], ["Sn", "2i", 0.0999, 0.7088, 0.0974], ["C", "2i", 0.0283, 0.8177, 0.5859], ["C", "2i", 0.1068, 0.2762, 0.3532], ["C", "2i", 0.2569, 0.6619, 0.6122], ["C", "2i", 0.3712, 0.1567, 0.6809], ["C", "2i", 0.3723, 0.9789, 0.6254], ["C", "2i", 0.4013, 0.6335, 0.7121], ["Se", "2i", 0.0814, 0.7542, 0.2939], ["Se", "2i", 0.2349, 0.4567, 0.0574], ["Se", "2i", 0.2905, 0.9867, 0.0537]], "relaxed_in": "r²SCAN+rVV10", "starting_structure": "a measured one from the Crystallography Open Database"}, "ground_state": {"method": "r²SCAN+rVV10", "program": "dft", "energy_above_hull_meV_per_atom": 74, "magnetic_order": "antiferromagnetic"}, "notes_on_the_results": {"notes": ["At Sn the calculation gives a contact hyperfine field of size 0.3 T.", "By Löwdin's projections, Sn's valence shell holds 1.25 s and 2.09 p electrons, of which the p orbital along the axis of Vzz holds 0.73 electrons, and the two across it 0.68 each on average. These counts move charge from anions to cations, so they compare only between sites with like neighbours, and to about 0.03 electron. In our tests an imbalance of under 0.2 electron followed the gradient poorly. In a few test crystals an s electron was worth about +3.6 mm/s of shift, and a p electron −0.4."]}, "run_times": {"this_property": ["r²SCAN+rVV10 single point with electric field gradients (66 atoms, 75 k-points, spin-polarised): 4.2 min on 16 vCPUs (AMD EPYC).", "r²SCAN+rVV10 single point (66 atoms, 75 k-points, spin-polarised): 4.7 min on 16 vCPUs (AMD EPYC).", "Together these used 2.4 vCPU-hours."]}}